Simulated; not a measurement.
{"material": "amorphous Ga₂O₃", "defect": "F in place of O", "method": "These results are calculated by density functional theory, in the hybrid HSE06 unless a key names another functional. The film is modelled by 6 periodic cells, with no surface, which were chosen from 8 for a low energy and a wide gap. First the learned potential PET-MAD-S 1.6 quenched them from the melt at about 50 K/ps, with springs to keep hot anions from pairing. r²SCAN then aged each by keeping whichever of over 100 local disturbances lowered it, and r²SCAN+rVV10 relaxed it to zero stress. Plain r²SCAN then relaxed its atoms once more. Each site is a random O atom of a cell. The film only relaxes about the defect, and isn't melted or annealed with it, so an impurity that was there during growth may be bonded otherwise. Our plane-wave PAW DFT code relaxed each charge at fixed volume and spin, first in r²SCAN (500 eV) from distorted starts and from the neighbouring charges' structures, and then in HSE06 (450 eV) from the best of those, at the k-point (¼, ¼, ¼), with Γ too for the band edges. Spin–orbit coupling and zero-point motion are left out. Charged cells have Kumagai and Oba's correction, and vertical levels that of Gake et al., both in our own code, with the film's dielectric constants from perturbation theory in r²SCAN, at Γ in one to three of its cells.", "known_error": "In our tests, mostly on vacancies, H and main-group guests in oxides and nitrides, a site's thermodynamic level in HSE06 moved by 0.05 eV in VASP at the same structures (root mean square), by 0.2 in a cell four times as large, and by 0.2 with 60% more starts, which moved a mean of six sites by 0.1. Most hardly moved, and a few by 1 eV or more. Those starts moved HSE06's vertical levels by 0.4 eV, and formation energies in both HSE06 and r²SCAN by 0.2, apart from two sites in Si₃N₄. Where we compared them, HSE06's gaps of such cells lay from about 1.5 eV under measured ones (SiO₂ and AlN) to about 1 over (Nb₂O₅), so whether a level near an edge is in a real film's gap isn't settled.", "check_against_measurements": "In HSE06, eleven vertical levels in amorphous oxides were 0.9 eV from measured absorption, photoemission and detrapping energies (root mean square), which misses our bar of 0.6, though an absorption also has the attraction that these leave out. The error in a change was 1.2 eV, against 2.1 for predicting none. HSE06's thermodynamic levels in two silicate glasses failed against redox potentials in melts: under 80% of pairs were in order, and changes were worse than predicting none. A melt compensates each charge and these cells don't, and the errors follow the defect's charge, by about 1 eV for each unit.", "definitions": "A level is the Fermi level at which two relaxed charges are equal in energy, whatever barrier lies between them. A vertical level keeps the atoms of its first charge, and has no attraction between electron and hole. Each method's edges are its own highest filled and lowest empty levels of the same cell with nothing added. They can be tail states, and they and the film's own traps can lie on the miscoordinated atoms that a fast quench leaves. U is the level at which a charge gains an electron less that at which it loses one. It is given only at sites where every carrier is on or beside the defect, so its mean needn't be the difference of the mean levels. A carrier counts as spread if under about half of it lies in a sphere of 15 atoms' volume. So small a cell can't hold a shallow, hydrogen-like state. A state with no unpaired electron is spin-restricted. Each method has its own state of each charge, which is the lowest that it found, except that one with a spread carrier has to be 0.7 eV lower to count, and one with a carrier trapped elsewhere 0.5 eV. Charges that weren't tried can be lower, as the film itself can trap further carriers. A bond is any contact within 0.45 Å of the covalent radii's sum that no third atom bridges at over 80°. Formation energies have the Fermi level at the method's own valence edge, and exchange atoms with F₂ molecules and O₂ molecules. They leave out what the glass itself gained, where undoing the defect shows a gain. An atom's spin or share is that in its Voronoi cell.", "charges_tried": ["+1", "0", "−1"], "site": "1 of 6", "place_angstrom": [10.28, 9.09, 0.47], "bonds_of_the_O_that_was_there_in_r2scan": "Ga at 1.84, Ga at 1.89, Ga at 2.03, Ga at 2.08 Å", "the_host_cells_atoms_by_number_of_bonds_in_r2scan": {"Ga": {"4": 16, "5": 20, "6": 6}, "O": {"2": 1, "3": 50, "4": 12}}, "structure_before_relaxing_made_from_the_r2scan_host": {"lattice_angstrom": [[11.111, 0.098, 0.059], [0.102, 10.433, 0.263], [0.052, 0.265, 10.515]], "positions_angstrom": {"Ga1": [1.2, 8.9, 10.68], "Ga2": [6.72, 6.31, 1.29], "Ga3": [4.69, 10.46, 4.02], "Ga4": [2.4, 1.36, 5.32], "Ga5": [0.75, 6.71, 3.29], "Ga6": [3.93, 7.1, 3.35], "Ga7": [7.64, 6.76, 4.57], "Ga8": [7.87, 10.58, 6.47], "Ga9": [4.87, 10.24, 7.3], "Ga10": [8.64, 5.41, 9.49], "Ga11": [9.61, 8.95, 4.11], "Ga12": [8.02, 1.93, 9.23], "Ga13": [0.39, 2.63, 6.72], "Ga14": [7.77, 4.08, 3.4], "Ga15": [0.97, 6.97, 7.98], "Ga16": [3.79, 9.96, 0.9], "Ga17": [10.51, 0.43, 1.22], "Ga18": [8.23, 3.24, 6.55], "Ga19": [3.12, 8.26, 6.11], "Ga20": [4.16, 3.68, 3.56], "Ga21": [2.59, 4.76, 1.36], "Ga22": [6.22, 7.37, 7.66], "Ga23": [4.3, 7.14, -0.04], "Ga24": [2.93, 4.66, 9.01], "Ga25": [0.08, 9.61, 6.34], "Ga26": [8.02, 1.29, 3.11], "Ga27": [6.53, 9.09, 2.54], "Ga28": [5.93, 2.19, 5.08], "Ga29": [11.17, 5.56, 0.23], "Ga30": [2.01, 1.66, 2.13], "Ga31": [10.14, 5.52, 5.84], "Ga32": [9.03, 7.78, 7.33], "Ga33": [10.0, 10.26, 9.36], "Ga34": [2.04, 0.91, 8.44], "Ga35": [4.84, 1.81, 9.4], "Ga36": [6.63, 9.51, 9.96], "Ga37": [2.34, 5.07, 5.67], "Ga38": [6.11, 4.3, 9.17], "Ga39": [0.19, 2.93, 9.98], "Ga40": [1.76, 9.59, 3.54], "Ga41": [5.45, 4.99, 6.27], "Ga42": [9.3, 7.79, 1.32], "O43": [0.67, 5.65, 4.84], "O44": [8.42, 4.74, 5.06], "O45": [9.87, 1.63, 9.94], "O46": [1.35, 1.06, 3.73], "O47": [4.57, 8.45, 7.22], "O48": [9.44, 6.3, 0.33], "O49": [6.98, 5.29, 10.53], "O50": [6.32, 3.35, 6.48], "O51": [10.19, 9.11, 7.94], "O52": [9.38, 10.47, 2.79], "O53": [3.31, 0.21, 2.27], "O54": [7.96, 6.62, 8.27], "O55": [5.05, 6.97, 1.65], "O56": [0.92, 10.22, 9.39], "O57": [5.86, 0.36, 5.68], "O58": [6.41, 2.52, 10.02], "O59": [6.35, 0.44, 2.95], "O60": [6.27, 6.57, 5.77], "O61": [1.62, 4.32, 10.32], "O62": [8.36, 1.51, 7.41], "O63": [7.78, 8.47, 3.81], "O64": [10.22, 7.58, 2.89], "O65": [8.16, 10.44, 9.82], "O66": [10.25, 4.5, 9.85], "O67": [0.38, 8.89, 4.62], "O68": [3.64, 5.74, 10.38], "O69": [8.52, 2.85, 2.34], "O70": [0.92, 5.52, 1.83], "O71": [4.03, 4.3, 5.38], "O72": [4.33, 3.49, 8.84], "O73": [3.28, 6.74, 5.17], "O74": [3.1, 8.75, 10.64], "O75": [2.18, 5.53, 7.55], "O76": [7.44, 8.9, 7.27], "O77": [5.54, 0.32, 8.58], "O78": [3.28, 0.93, 7.07], "O79": [2.23, 7.81, 2.95], "O80": [1.09, 9.78, 1.73], "O81": [7.93, 3.86, 8.5], "O82": [5.6, 9.77, 0.94], "O83": [10.49, 6.39, 7.51], "O84": [9.42, 10.05, 5.62], "O85": [0.97, 7.19, 9.83], "O86": [3.13, 3.08, 2.04], "O87": [3.21, 1.14, 9.99], "O88": [0.48, 1.89, 1.13], "O89": [9.24, 7.21, 5.5], "O90": [3.11, 9.82, 5.07], "O91": [5.81, 7.92, 9.49], "O92": [5.99, 3.47, 3.66], "O93": [4.11, 1.82, 4.41], "O94": [7.49, 8.07, 1.14], "O95": [7.46, 5.83, 2.9], "O96": [3.5, 5.32, 2.93], "O97": [1.15, 2.55, 8.43], "O98": [0.75, 0.82, 6.42], "O99": [5.37, 5.64, 8.01], "O100": [1.76, 3.19, 5.65], "O101": [7.83, 1.84, 4.92], "O102": [1.56, 8.43, 7.06], "O103": [5.03, 8.63, 3.61], "O104": [10.06, 3.75, 6.6], "F105": [10.28, 9.09, 0.47]}}, "gap_in_hse06_ev": 3.86, "gap_in_r2scan_ev": 2.68, "levels": [{"charges": "+1/0", "above_valence_edge_in_hse06_ev": 4.49, "below_conduction_edge_in_hse06_ev": -0.62, "above_valence_edge_in_r2scan_ev": 3.53, "notes_on_hse06": ["Here it lies above the conduction edge, so charge 0 is at best metastable.", "Here the spin changes on the atoms beside the F, and hardly on the F itself."]}, {"charges": "0/−1", "above_valence_edge_in_hse06_ev": 3.76, "below_conduction_edge_in_hse06_ev": 0.1, "above_valence_edge_in_r2scan_ev": 2.91, "notes_on_hse06": ["Here neither charge is the lowest anywhere in the gap.", "Here the spin changes on the atoms beside the F, and hardly on the F itself."]}, {"charges": "+1/−1", "above_valence_edge_in_hse06_ev": 4.13, "below_conduction_edge_in_hse06_ev": -0.26, "above_valence_edge_in_r2scan_ev": 3.22, "notes_on_hse06": ["Here it lies above the conduction edge, so charge −1 is at best metastable."]}], "vertical_levels": [{"from_charge": "0", "to_charge": "+1", "above_valence_edge_in_hse06_ev": 2.49, "below_conduction_edge_in_hse06_ev": 1.37}, {"from_charge": "−1", "to_charge": "0", "above_valence_edge_in_hse06_ev": 2.24, "below_conduction_edge_in_hse06_ev": 1.63}], "u_by_charge_in_hse06_ev": {"0": -0.73}, "states_in_hse06": [{"charge": "+1", "unpaired_electrons": 0, "lowest_of_the_charges_tried_at_fermi_levels": "throughout the gap", "formation_energy_in_hse06_ev": -3.12, "formation_energy_in_r2scan_ev": -2.27, "correction_included_in_hse06_ev": 0.13, "bonds_of_the_added_F": "Ga at 1.95, Ga at 1.99, Ga at 2.19 Å", "unpaired_electrons_tried_in_either_method": [0], "starts": {"HSE06": 1, "r²SCAN": 7}, "largest_force_ev_per_angstrom": 0.025, "relaxed_positions_of_atoms_that_moved_over_0.15_angstrom": {"Ga17": [10.47, 0.66, 1.34], "Ga42": [9.13, 7.56, 1.52], "O44": [8.48, 4.87, 4.93], "O45": [9.87, 1.6, 10.09], "O80": [0.85, 9.72, 1.7], "F105": [10.09, 8.81, 0.37]}}, {"charge": "0", "unpaired_electrons": 1, "carriers": "on or beside the defect", "formation_energy_in_hse06_ev": 1.37, "formation_energy_in_r2scan_ev": 1.25, "bonds_of_the_added_F": "Ga at 1.91, Ga at 2.05, Ga at 2.17 Å", "shortest_new_or_shortened_unbridged_contacts_between_the_films_cations": ["Ga17–Ga33 at 2.85 Å"], "atoms_with_most_spin": [{"atom": "Ga17", "spin": 0.42, "from_the_added_atom_angstrom": 2.6, "bonds": "O at 1.85, O at 1.89, O at 1.90, Ga at 2.85 Å"}], "other_minima": [{"uncorrected_energy_over_this_in_hse06_ev": -0.4, "unpaired_electrons": 1, "carriers": "some spread over the cell"}], "unpaired_electrons_tried_in_either_method": [1], "starts": {"HSE06": 2, "r²SCAN": 11}, "largest_force_ev_per_angstrom": 0.043, "relaxed_positions_of_atoms_that_moved_over_0.15_angstrom": {"Ga33": [10.06, 10.4, 9.42], "Ga42": [9.2, 7.54, 1.52], "O45": [9.91, 1.86, 9.35], "O48": [9.42, 6.09, 0.51], "O52": [9.39, 10.44, 2.95], "O62": [8.15, 1.55, 7.33], "O66": [10.33, 4.56, 9.71], "O80": [0.9, 9.59, 1.76], "F105": [10.18, 8.63, 0.29]}}, {"charge": "−1", "unpaired_electrons": 0, "carriers": "on or beside the defect", "formation_energy_in_hse06_ev": 5.13, "formation_energy_in_r2scan_ev": 4.17, "correction_included_in_hse06_ev": 0.15, "bonds_of_the_added_F": "Ga at 1.88, Ga at 2.10 Å", "shortest_new_or_shortened_unbridged_contacts_between_the_films_cations": ["Ga17–Ga33 at 2.43 Å"], "other_minima": [{"uncorrected_energy_over_this_in_hse06_ev": -0.48, "unpaired_electrons": 0, "carriers": "some trapped elsewhere in the film"}, {"uncorrected_energy_over_this_in_hse06_ev": 1.14, "unpaired_electrons": 2, "carriers": "some away from the defect"}], "unpaired_electrons_tried_in_either_method": [0, 2], "starts": {"HSE06": 3, "r²SCAN": 26}, "largest_force_ev_per_angstrom": 0.01, "relaxed_positions_of_atoms_that_moved_over_0.15_angstrom": {"Ga12": [8.02, 2.01, 9.03], "Ga17": [10.41, 0.32, 1.17], "Ga32": [9.08, 7.84, 7.48], "Ga33": [10.1, 10.46, 9.63], "Ga42": [9.2, 7.42, 1.58], "O45": [9.94, 1.94, 9.02], "O48": [9.39, 5.92, 0.62], "O50": [6.28, 3.46, 6.37], "O51": [10.16, 9.26, 8.08], "O52": [9.42, 10.46, 2.94], "O54": [8.01, 6.69, 8.41], "O56": [1.05, 10.12, 9.44], "O62": [8.02, 1.6, 7.22], "O64": [10.23, 7.53, 3.05], "O66": [10.35, 4.55, 9.64], "O69": [8.45, 2.85, 2.17], "O80": [0.92, 9.55, 1.77], "O97": [1.35, 2.61, 8.44], "O101": [7.84, 2.16, 4.69], "F105": [10.28, 8.3, 0.32]}}]}